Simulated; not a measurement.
{"formula": "Sc4Rh7Ge6", "space_group": "Im-3m", "property": "Raman spectrum", "method": {"name": "harmonic modes at Γ, from force constants by perturbation theory in r²SCAN", "program": "The DFT code, with our own scripts for the modes and their symmetries", "known_error": "In our tests on 8 metals, half of 23 measured Raman lines were met within 2.1%, but three were 13 to 15% off."}, "notes": ["Only a few kinds of bond are examined in naming a mode's motion, so it may also stretch others.", "The lines' areas aren't calculated.", "The k-points can move a metal's low modes far: in our tests a denser mesh raised one by half in one metal, and made a large imaginary one real in another."], "caution": "Some of these results are doubtful; see the notes after them.", "values": {"lines_allowed_by_symmetry": 5, "strongest_line_cm-1": null, "strongest_line_percent_of_area": null, "strongest_line_efficiency_1e-9_per_cm_per_sr": null, "total_efficiency_1e-9_per_cm_per_sr": null, "lines": [{"frequency_cm-1": 161, "symmetry": "T2g", "kinetic_energy_and_motion": "Rh 59%, Ge 41%"}, {"frequency_cm-1": 166, "symmetry": "Eg", "kinetic_energy_and_motion": "Ge 61%, Rh 39%"}, {"frequency_cm-1": 218, "symmetry": "T2g", "kinetic_energy_and_motion": "Ge 59%, Rh 41%; stretches Rh–Ge"}, {"frequency_cm-1": 241, "symmetry": "A1g", "kinetic_energy_and_motion": "Ge 100%; stretches Rh–Ge"}, {"frequency_cm-1": 276, "symmetry": "Eg", "kinetic_energy_and_motion": "Rh 61%, Ge 39%; stretches Rh–Ge"}], "optical_modes_by_where_symmetry_allows_them": {"Raman": "A1g + 2Eg + 2T2g", "infrared": "6T1u", "neither Raman nor infrared": "A2g + A2u + Eu + 2T1g + 3T2u"}}, "structure": {"cell": {"a": 8.122}, "sites": [["Sc", "8c", 0.25, 0.25, 0.25], ["Rh", "2a", 0, 0, 0], ["Rh", "12d", 0.25, 0, 0.5], ["Ge", "12e", 0.3152, 0, 0]], "relaxed_in": "r²SCAN", "starting_structure": "a calculated one from the Materials Project"}, "ground_state": {"method": "r²SCAN", "program": "dft", "energy_above_hull_meV_per_atom": 0, "magnetic_order": "none"}, "notes_on_the_results": {"notes": ["In r²SCAN the crystal has no gap, so any laser would be in resonance.", "A separate calculation of its harmonic spectrum, by frozen waves, found no imaginary mode at its own wavevectors."]}, "run_times": {"this_property": ["r²SCAN DFPT Γ-point phonons with their ground state (17 atoms, 7×7×7 k-mesh): 30 min on 16 vCPUs (AMD EPYC)."]}}